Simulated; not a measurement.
{"material": "amorphous Hf₅₀Y₃₃Zr₁₇ oxynitride with 22% N", "nominal_atomic_percent": {"Hf": 18.85, "N": 13.71, "O": 48.6, "Y": 12.44, "Zr": 6.41}, "how_its_cells_were_made": "The learned potential PET-MAD-S 1.6 cooled 6 melts of about 100 atoms (starting temperature 4400 to 4500 K) at 98 to 99 K/ps, with its pressure corrected to DFT's, to 45% of their starting temperature, and then to 300 K in a few ps. VASP, in r²SCAN+rVV10 without spin, then relaxed each glass's atoms and volume at 0 K. Springs kept the hot anions from pairing. So fast a quench leaves more disorder than a real glass has, and the composition may really crystallise or unmix.", "cells": 6, "density": {"method": "The volume that VASP's r²SCAN+rVV10 gave after the learned potential's quench.", "known_error": "It was 4% from the measured density (root mean square) in 45 oxide glasses and dense films.", "g_per_cm3": 7.6}, "thermal_conductivity": {"method": "Calculated by the harmonic theory of Allen and Feldman, in r²SCAN+rVV10 without spin, by our plane-wave PAW DFT code. That relaxed each cell's atoms again at its volume, to 0.003 eV/Å, and found its force constants by perturbation theory, at 500 eV and Γ. They were interpolated to 4×4×4 wavevectors, with the long-ranged forces of the Born charges. A mode's diffusivity sums its couplings to the others by the heat flux, and we gave that sum's delta function a Gaussian's standard deviation of 1 to 1.1 meV, which is four spacings of the lower half of the modes. The modes have Bose–Einstein statistics, and the structure is frozen at every temperature. Anharmonicity, the long free paths of sound waves, any electrons' heat and a film's interfaces are left out.", "known_error": "It usually reads low, and it failed its check on films. For about 55 bulk oxide glasses at room temperature, it gave a median 0.8 of the measured value, and 0.65 to 1.1 for eight in ten. About a quarter of those were measured as diffusivities, which we multiplied by our own heat capacities. For 19 oxide and nitride films the median was 0.8 too, but that range was 0.5 to 1.6, and it predicted the changes between one laboratory's films no better than assuming none. In–Zn and In–Ga–Zn oxides read 0.45 to 0.75, and no oxide of Hf or Zr could be checked. Other temperatures are nearly unchecked, and the cold values can be much lower still, as Si₃N₄'s was at 100 K.", "numerical_tests": "In tests on three to fourteen oxide cells each, other k-points, a higher cutoff or HSE06 moved the value at 300 K by under 2%. Twice the atoms moved Al₂O₃'s by 2%, and SiO₂'s by −1 ± 8%. VASP's force constants, with our own sum, agreed within 3% in two cells.", "cautions": ["Some of these results are doubtful; see the notes after them."], "at_300_k_w_per_m_k": 0.847, "its_standard_error_over_the_cells": 0.02, "by_cell_at_300_k_w_per_m_k": {"1": 0.812, "2": 0.881, "3": 0.888, "4": 0.834, "5": 0.88, "6": 0.783}, "thermal_diffusivity_at_300_k_mm2_per_s": 0.347, "by_temperature_w_per_m_k": {"100 K": 0.428, "150 K": 0.589, "200 K": 0.706, "250 K": 0.789, "300 K": 0.847, "400 K": 0.917, "500 K": 0.956, "600 K": 0.979}, "notes_on_the_results": {"cautions": ["In cells 4 and 5, the Bragg reflections are near or over our limit for a glass, so there may be some crystalline order.", "In cell 5, some interpolated modes away from Γ are imaginary, and are left out."]}}, "minimum_thermal_conductivity": {"method": "Cahill and Pohl's formula, for comparison, with the speeds of sound from Voigt's averages of VASP's r²SCAN+rVV10 elastic constants. For those a learned potential proposed how the ions follow a strain.", "known_error": "For about 75 oxides and nitrides, the value at 300 K was a median 1.0 times the measured one, and 0.7 to 1.6 for eight in ten. Such cells' Young's moduli average about a fifth under the measured ones, so the speeds are probably a tenth low.", "longitudinal_and_transverse_speeds_km_per_s": [5.19, 2.67], "at_300_k_w_per_m_k": 0.93, "at_high_temperature_w_per_m_k": 1.0}, "thermodynamics": {"method": "Our harmonic sums over the same r²SCAN+rVV10 modes of our DFT code, at constant volume.", "known_error": "They weren't checked against measurements. They leave out anharmonicity, expansion, the glass transition and the configurational entropy.", "heat_capacity_j_per_g_k": {"100 K": 0.137, "150 K": 0.204, "200 K": 0.256, "250 K": 0.293, "300 K": 0.32, "400 K": 0.354, "500 K": 0.373, "600 K": 0.384}, "vibrational_entropy_at_300_k_j_per_k_and_mole_of_atoms": 20.8, "zero_point_energy_mev_per_atom": 64.6}, "vibrations": {"method": "Our sums over the same harmonic r²SCAN+rVV10 modes and Allen–Feldman diffusivities of our DFT code, with the cells pooled. A participation ratio is 1 where all atoms share a mode's energy equally.", "known_error": "They weren't checked against measurements. In four cells of various glasses, VASP's wavenumbers agreed within about 5 cm⁻¹ (root mean square). So small a cell describes the lowest band poorly, and overstates a localised mode's participation ratio.", "columns": ["per cent of the modes", "their mean diffusivity in mm²/s", "per cent of the conductivity at 300 K", "their mean participation ratio at Γ", "per cent of the infrared intensity at Γ, by the Born charges of every cell"], "by_wavenumber_per_cm": {"0 to 50": [1.7, 0.906, 5.6, 0.21, 0.2], "50 to 100": [7.9, 0.494, 14.3, 0.24, 0.9], "100 to 150": [11.2, 0.405, 16.4, 0.27, 2.1], "150 to 200": [9.7, 0.372, 12.6, 0.32, 4.1], "200 to 250": [8.7, 0.302, 8.9, 0.34, 7.0], "250 to 300": [7.5, 0.26, 6.3, 0.35, 12.0], "300 to 350": [6.8, 0.289, 6.0, 0.34, 16.1], "350 to 400": [7.2, 0.317, 6.5, 0.33, 17.2], "400 to 450": [7.5, 0.323, 6.5, 0.33, 11.2], "450 to 500": [7.0, 0.303, 5.2, 0.31, 8.7], "500 to 550": [6.4, 0.284, 4.1, 0.29, 7.7], "550 to 600": [5.3, 0.277, 3.0, 0.27, 4.5], "600 to 650": [3.8, 0.27, 1.9, 0.25, 3.3], "650 to 700": [3.4, 0.251, 1.4, 0.22, 1.7], "700 to 750": [2.9, 0.193, 0.8, 0.16, 1.5], "750 to 800": [2.0, 0.119, 0.3, 0.09, 1.1], "800 to 850": [0.6, 0.055, 0.0, 0.04, 0.4], "850 to 900": [0.3, 0.02, 0.0, 0.02, 0.3]}}, "dielectric_response": {"method": "Perturbation theory in r²SCAN+rVV10 by our DFT code, on a shifted 2×2×2 mesh, with the ions' part from the harmonic modes at Γ. One soft mode can dominate that part in a cell, so these are medians over every cell.", "known_error": "These weren't themselves checked against measurements. In 356 oxide cells both constants were a median 2% above those of a method in VASP, whose static constant erred by about 25% against measured oxides. That one was 1.6 to 1.8 times too high for five of nine films with much La or Zr, and only 0.4 to 0.6 of the four highest measured constants, those of Nb₂O₅, SrTa₂O₆, LaLuO₃ and a bismuth borate.", "electronic_dielectric_constant": 5.02, "static_dielectric_constant": 23.4, "mean_born_charges_e": {"Hf": 4.75, "N": -3.18, "O": -2.6, "Y": 3.92, "Zr": 4.91}}, "run_times": ["r²SCAN+rVV10 relaxation, perturbation theory with a field and Allen–Feldman sums in our DFT code, 6 runs (98 to 101 atoms): 567 to 958 s each on 16 vCPUs (AMD EPYC, Intel Xeon)."]}